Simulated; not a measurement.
{"formula": "HoIrGe2", "space_group": "Immm", "property": "lattice thermal conductivity", "of": {"temperature_K": 600}, "method": {"name": "the phonons' Boltzmann equation with three-phonon, four-phonon and isotope scattering but none by electrons, and wave-like tunnelling between branches, on forces from r²SCAN", "program": "Our DFT code, phono3py 4.13 and FourPhonon 1.3, with our own scripts for the force constants", "known_error": "In our test on six metals, against the lattice's part in published calculations that have the electrons' scattering, three came within 15% and three were about 2 to 4 times too high, and four carbides and nitrides that we checked for their high values were 4 to 9 times too high."}, "notes": ["The conductivity is a mean over directions, for the perfect lattice as it is at 0 K, whether or not that survives to this temperature.", "The force constants were fitted to the forces in 86 randomly displaced supercells, without the long-range forces of Born charges, which need a gap.", "In r²SCAN the crystal has no gap, or one of under 0.1 eV. Heat that electrons carry, which is most of a good metal's, is left out, and so is their scattering of phonons. In our test, InAs, InSb and black phosphorus, whose calculated gaps are under 0.1 eV, came within 13% of their measured conductivities. Cu, TiC and θ-TaN came within 15% of the lattice's part in published calculations that have that scattering, but W was 4 times as high. Al was about 2 to 3.5 times as high as published even without it.", "The strongest bonds set the cubic forces' share, which says little of a loosely held atom.", "The carriers' medians are weighted by the heat that each mode carries, and that of the free path needn't be the product of the other two. These medians follow whichever modes still carry the heat, so more scattering can raise them.", "Branches are counted from the lowest at each wavevector.", "The phonons' mesh has 546 wavevectors, and a listed mode's share of the heat is that of all its equivalent wavevectors together. The modes nearest Γ also stand for the longer waves that the mesh misses, so their shares, and those of the lowest frequencies, depend on the mesh.", "Tunnelling between branches is in the conductivity, and is left out of the shares of the heat and of the medians. Tunnelling isn't calculated again for any figure in grains, with one isotope or without four-phonon scattering.", "The grains' walls are taken to scatter every phonon.", "The 4f levels of Ho, which scatter phonons and hold heat in a real crystal, are left out.", "The heat capacity and the diffusivity too are the vibrations' alone.", "The supercells' electrons are smeared by 0.2 eV, which weakens any anomaly that comes from the Fermi surface.", "Wavevectors q are in the reciprocal axes of the conventional cell.", "Our tests of these vibrations against measurement had no crystal with a partly filled 4f shell in the core.", "The values leave out spin–orbit coupling.", "The remaining notes are on the crystal's structure and ground state.", "Ho is calculated as trivalent, with its 4f electrons held in the core, so their moment and levels are left out. Its PAW file is pslibrary's, regenerated with an added f projector that was set by agreement with VASP.", "The ground state's values with spin–orbit coupling are our DFT code's without it, plus the changes that VASP finds in r²SCAN, since our DFT code can't add it with our PAW files that hold 4f electrons in the core."], "caution": "Some of these results are doubtful; see the notes after them.", "values": {"conductivity_W_per_m_K": 2.2, "conductivity_by_axis_W_per_m_K": {"a": 2.5, "b": 2.6, "c": 1.6}, "isotopically_pure_conductivity_W_per_m_K": 2.2, "conductivity_in_100_nm_grains_W_per_m_K": 1.7, "lattice_thermal_diffusivity_mm2_per_s": 1.0, "isochoric_heat_capacity_MJ_per_m3_K": 2.19, "heat_carriers": {"median_free_path_nm": 26, "median_speed_km_per_s": 2.1, "median_lifetime_ps": 11, "percent_of_heat_capacity_that_carries_half_the_heat": 0.86}, "frequency_below_which_heat_is_carried_cm-1": {"50%": 45, "90%": 106}, "percent_of_heat_by_frequency_cm-1": {"0 to 40": 42, "40 to 60": 28, "60 to 80": 13, "80 to 100": 5, "100 to 120": 6, "120 to 140": 4, "over 140": 2}, "percent_of_heat_by_branch": {"1": 18, "2": 27, "3": 26, "4": 6, "5": 2, "6": 2, "7 to 48": 19}, "modes_that_carry_the_most_heat": [{"branch": 3, "at": "q = (0, 1/7, 0)", "equivalent_wavevectors": 2, "frequency_cm-1": 27, "speed_km_per_s": 4.8, "lifetime_ps": 40, "percent_of_heat": 3.4}, {"branch": 3, "at": "q = (0, 1/7, 1/3)", "equivalent_wavevectors": 4, "frequency_cm-1": 39, "speed_km_per_s": 4.3, "lifetime_ps": 21, "percent_of_heat": 3.0}, {"branch": 3, "at": "q = (1/13, 1/7, 1/3)", "equivalent_wavevectors": 8, "frequency_cm-1": 45, "speed_km_per_s": 3.9, "lifetime_ps": 14, "percent_of_heat": 3.0}, {"branch": 3, "at": "q = (1/13, 1/7, 0)", "equivalent_wavevectors": 4, "frequency_cm-1": 35, "speed_km_per_s": 4.2, "lifetime_ps": 21, "percent_of_heat": 2.7}, {"branch": 3, "at": "q = (1/13, 0, 0)", "equivalent_wavevectors": 2, "frequency_cm-1": 26, "speed_km_per_s": 4.2, "lifetime_ps": 31, "percent_of_heat": 2.5}, {"branch": 3, "at": "q = (0, 0, 1/3)", "equivalent_wavevectors": 2, "frequency_cm-1": 29, "speed_km_per_s": 4.1, "lifetime_ps": 24, "percent_of_heat": 2.1}, {"branch": 2, "at": "q = (1/13, 1/7, 0)", "equivalent_wavevectors": 4, "frequency_cm-1": 22, "speed_km_per_s": 2.7, "lifetime_ps": 39, "percent_of_heat": 2.0}, {"branch": 2, "at": "q = (1/13, 1/7, 1/3)", "equivalent_wavevectors": 8, "frequency_cm-1": 27, "speed_km_per_s": 2.5, "lifetime_ps": 19, "percent_of_heat": 1.6}], "heat_capacity_weighted_anharmonic_linewidth_percent_of_frequency": 2.3, "cubic_forces_at_classical_thermal_displacements_percent_of_harmonic": 25, "four_phonon_percent_of_heat_carrying_phonons_scattering": 15, "tunnelling_percent_of_conductivity": 7}, "structure": {"cell": {"a": 4.235, "b": 8.815, "c": 16.038}, "sites": [["Ho", "4g", 0, 0.2393, 0], ["Ho", "4i", 0, 0, 0.2055], ["Ir", "8l", 0, 0.2488, 0.3551], ["Ge", "4i", 0, 0, 0.4228], ["Ge", "4j", 0.5, 0, 0.0765], ["Ge", "8l", 0, 0.3464, 0.2016]], "relaxed_in": "r²SCAN", "starting_structure": "a measured one from the Crystallography Open Database"}, "ground_state": {"method": "r²SCAN", "program": "our DFT code", "energy_above_hull_meV_per_atom": 0, "magnetic_order_without_4f_moments": "none"}, "notes_on_the_results": {"notes": ["Its phonons live so long that scattering by electrons, which is left out, may well dominate. So the conductivity may be several times too high, and fall too fast with temperature.", "The conductivity would be 19% higher without four-phonon scattering, and unchanged in the relaxation-time approximation.", "Our own correction for the longest sound waves, which phono3py's mesh samples poorly, gives 11% of the conductivity.", "A separate calculation of its harmonic spectrum, by frozen waves, found no imaginary mode at its own wavevectors."]}, "run_times": {"this_property": ["Drawing of randomly displaced supercells: 2 s on 4 vCPUs (AMD EPYC).", "Our DFT code, r²SCAN single point, 90 runs: from 36 s (48 atoms, 18 k-points) to 15 min (80 atoms, 32 k-points) on 16 vCPUs, summing to 5.6 h.", "phono3py and FourPhonon, phonon Boltzmann transport with three-phonon scattering and randomly sampled four-phonon processes, after a fit of force constants to given forces (16 atoms, 546 three-phonon q-points): 3.9 min on 16 vCPUs (Intel Xeon).", "Together these used 91 vCPU-hours."]}}